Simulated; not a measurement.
{"formula": "Sr2ScGaS5", "space_group": "Cmc2_1", "property": "point defect", "of": {"defect": "interstitial H"}, "method": {"name": "r²SCAN supercell at one k-point, searched from several starting structures in PBEsol, corrected for its size, and set against HSE06's band edges", "program": "VASP 6.6.1, with our DFT code for the band edges and the permittivity, and pydefect 0.10.1 for the correction", "known_error": "Hydrogen's levels were 0.07 eV from measured ones on average in eight semiconductors; formation energies were 0.5 eV off for Schottky and Frenkel pairs, nearly all in halides, and a like calculation of neutral oxygen vacancies was 0.8 eV off."}, "notes": ["Charges from +1 to −1 were calculated, in a supercell of 54 atoms whose images lie 10.5 Å apart. There, at one mean-value k-point, away from Γ, VASP relaxed eleven defect structures with PBEsol, and then, with r²SCAN, the best at each charge that the defect held. A relaxation stops, often at its first step in the second functional, once it is predicted to gain under 4 meV more in the first or 8 meV in the second, and that gain is counted. One that runs out of steps may have up to 50 meV left. The size correction (after Kumagai and Oba) uses a static permittivity of 12.9 to 14.4 by axis.", "Only its likeliest places were calculated, so a lower one may have been missed. Only the nearest neighbours are listed, so longer bonds may be left out. HSE06 often makes so wide a gap too narrow, by a few tenths of an eV or, in the widest, by over 2 eV, so levels may lie further from one edge or both than is given, and one just inside the true gap may be missed. The edges' error also passes into the formation energies of charged states, and of those with a shallow or localised carrier.", "The remaining notes are on the crystal's structure and ground state.", "The gap in r²SCAN is typically 20 to 30% too narrow, by our tests."], "caution": "Some of these results are doubtful; see the notes after them.", "values": {"host_band_gap_eV": 2.93, "stable_charges": [1, -1], "transition_levels": [{"charges": "+1/-1", "above_valence_band_eV": 2.27, "below_conduction_band_eV": 0.66}], "formation_energy_with_fermi_level_at_valence_band_top_eV": {"+1": -0.26, "-1": 4.27}, "formation_energy_with_fermi_level_in_mid_gap_eV": 1.2, "growth_for_these_energies": {"favours_the_defect": "most", "chemical_potentials_from_elements_at_0_K_eV": {"H": -0.71}, "in_equilibrium_with": ["H₂ gas at 1000 K and 1 bar"]}}, "structure": {"cell": {"a": 3.861, "b": 17.436, "c": 12.265}, "sites": [["Sr", "4a", 0, 0.1177, 0], ["Sr", "4a", 0, 0.1299, 0.3634], ["Sc", "4a", 0, 0.2101, 0.6566], ["Ga", "4a", 0, 0.4404, 0.2476], ["S", "4a", 0, 0.0502, 0.6421], ["S", "4a", 0, 0.2919, 0.0191], ["S", "4a", 0, 0.3131, 0.3046], ["S", "4a", 0, 0.3509, 0.678], ["S", "4a", 0, 0.4989, 0.9062]], "relaxed_in": "r²SCAN", "starting_structure": "a calculated one from the Alexandria database"}, "ground_state": {"method": "r²SCAN", "program": "our DFT code", "energy_above_hull_meV_per_atom": 13, "magnetic_order": "none"}, "notes_on_the_results": {"notes": ["Aligned by the mean electrostatic potential, HSE06's valence-band top lies 0.39 eV below r²SCAN's, and its conduction-band bottom 0.26 eV above r²SCAN's, whose gap is 2.29 eV with the supercell's settings. Unless it is said below, a deep level stays put while those edges move, so its depth changes by that edge's shift.", "The level (+1/−1) takes more than one electron at once (negative U), and there the charge 0 lies 0.56 eV higher with its electron self-trapped (and its self-interaction taken out).", "At a charge of +1, it has 1 S at 1.39 Å. At a charge of −1, it has 1 Sc at 1.90 Å and 2 Sr at 2.40 Å.", "These further numbers aren't settled. The distortion that traps the electron costs 0.62 eV, so that its light would peak at 2.20 eV.", "With the Fermi level at the valence-band top, the formation energy is 2.56 eV at a charge of 0. By these runs that charge is never stable.", "H₂ is taken as no richer than at 1000 K and 1 bar, and all else is at 0 K. Steam and hydrogen's other gaseous compounds are counted only as solids at 0 K, so in a crystal that hydrogen reduces easily the true formation energy is higher. With the Fermi level less than 0.26 eV above the valence-band top its energy is below zero, so it would form until it had pushed the Fermi level back."]}, "run_times": {"this_property": ["Our DFT code, r²SCAN single point (18 atoms, 24 k-points): 8 s on 4 vCPUs (AMD EPYC).", "Our DFT code, HSE06 single point (18 atoms, 24 k-points): 2.7 min on 16 vCPUs (Intel Xeon).", "Our DFT code, r²SCAN single point with band energies (18 atoms, 81 k-points, bands at 4 k-points): 87 s on 4 vCPUs (Intel Xeon).", "Our DFT code, r²SCAN DFPT Γ-point phonons, permittivity and Born charges with their ground state (18 atoms, 40 k-points, further k-points of its own for the field's response): 88 s on 16 vCPUs (AMD EPYC).", "pydefect, finite-size charge corrections, 15 runs: 2 to 3 s each on 4 vCPUs, summing to 35 s.", "Its runs, timed or not, include those on the perfect crystal, and any on an element, but not those behind its hull of competing phases."]}}